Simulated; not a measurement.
{"formula": "MgSc2HfN4", "space_group": "P2/m", "property": "elastic stiffness", "method": {"name": "r²SCAN, from the stresses under strains of about 1% with the atoms relaxed, at 0 K", "program": "dft", "known_error": "In our tests of r²SCAN on semiconductors and insulators without moments, the bulk modulus was typically 6% from the measured one (167 crystals), and the shear modulus 4%, mostly too high (57). The strained cells have tetrahedra with Blöchl's correction."}, "notes": ["The constants are the independent ones, in Voigt's notation, with x along a and y in the plane of a and b.", "The first three moduli are a polycrystal's, as Hill's means of Reuss's and Voigt's bounds, and they give the sound speeds and the Debye temperature. The hydrostatic bulk modulus is a single crystal's, in the limit of zero pressure. The minimum conductivity is Cahill's estimate of what vibrations alone would carry in the same solid fully disordered, at high temperature, and isn't the crystal's.", "An elastically stable crystal can still have unstable vibrations.", "The values leave out spin–orbit coupling."], "caution": "The crystal's structure or ground state is in some doubt; see the notes after the results.", "values": {"bulk_modulus_GPa": 213, "shear_modulus_GPa": 165, "young_modulus_GPa": 394, "poisson_ratio": 0.19, "elastically_stable": true, "elastic_constants_GPa": {"C11": 437, "C12": 97.8, "C13": 96.5, "C22": 454, "C23": 86.4, "C33": 462, "C44": 159, "C55": 156, "C66": 161, "C15": 8.9, "C25": -20.6, "C35": -13.3, "C46": -23.6}, "density_g_per_cm3": 6.44, "hydrostatic_bulk_modulus_GPa": 212, "bulk_modulus_bounds_GPa": [212, 213], "shear_modulus_bounds_GPa": [164, 167], "universal_anisotropy_index": 0.09, "bulk_over_shear_modulus": 1.29, "young_moduli_along_x_y_z_GPa": [401, 420, 430], "linear_compressibilities_along_x_y_z_per_TPa": [1.59, 1.58, 1.54], "longitudinal_sound_speed_km_per_s": 8.2, "transverse_sound_speed_km_per_s": 5.07, "mean_sound_speed_km_per_s": 5.59, "debye_temperature_K": 743, "minimum_lattice_thermal_conductivity_W_per_m_K": 2.0}, "structure": {"cell": {"a": 5.462, "b": 3.182, "c": 5.478, "beta": 109.05}, "sites": [["Mg", "1a", 0, 0, 0], ["Sc", "1f", 0, 0.5, 0.5], ["Sc", "1g", 0.5, 0, 0.5], ["Hf", "1e", 0.5, 0.5, 0], ["N", "2m", 0.2563, 0, 0.754], ["N", "2n", 0.2582, 0.5, 0.2519]], "relaxed_in": "r²SCAN", "starting_structure": "a calculated one from the Alexandria database"}, "ground_state": {"method": "r²SCAN", "program": "dft", "energy_above_hull_meV_per_atom": 28, "magnetic_order": "none"}, "notes_on_the_results": {"notes": ["The remaining notes are on the crystal's structure and ground state.", "In r²SCAN, a gap as narrow as this crystal's is often half the real one, or less."]}, "run_times": {"this_property": ["r²SCAN relaxation in a fixed cell for the elastic constants, 8 runs (8 atoms, 3,549 k-points): from 20 s (3 steps) to 53 s (4 steps) on 16 vCPUs (AMD EPYC), summing to 4.7 min."]}}